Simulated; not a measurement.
{"material": "perovskite BaZrO₃ with 1 Zn for Zr and 2 Nb for Zr in 8 formula units, in the lowest arrangement found, stress-free", "wanted": "its permittivity, soft modes and gap, as a capacitor's dielectric", "series": ["perovskite BaMO₃ with 1 Zn for M and 2 Nb for M in 8 formula units, in the lowest arrangement found, stress-free: M changes", "perovskite BaZrO₃ with 1 M for Zr and 2 Nb for Zr in 8 formula units, in the lowest arrangement found, stress-free: M changes", "perovskite BaZrO₃ with 1 Zn for Zr in 8 formula units, made neutral, in the lowest arrangement found, stress-free: what makes it neutral changes", "perovskite BaZrO₃ with 1 Zn for Zr and 2 M for Zr in 8 formula units, in the lowest arrangement found, stress-free: M changes", "perovskite AZrO₃ with 1 Zn for Zr and 2 Nb for Zr in 8 formula units, in the lowest arrangement found, stress-free: A changes"], "method": "Plane-wave PAW DFT in VASP 6.6.1 (a patched build, r10), at 0 K and without spin, in a neutral periodic cell, Ba₈Zr₅ZnNb₂O₂₄. It has a cutoff of 600 eV, mostly the GW potentials, a correction for Pulay stress, and 8 k-points, moved a quarter of a step off Γ. The learned potential PET-MAD relaxed all 6 distinct arrangements of the added and missing atoms. It then searched for distortions from 190 shaken starts, and PBEsol relaxed its lowest minimum. The arrangements had two searches, of which the second and longer favoured symmetric ones, and replaced the first only if PBEsol put it 3 meV per formula unit lower. As the cell repeats, its added Zn and Nb atoms form endless sheets of sites under 4 Å apart. Each functional relaxed the atoms and the lattice itself, and went on downhill wherever a vibration at Γ was unstable, alone or with a strain, whose stiffness was taken from the learned potential. So only distortions with this cell's period were tried. Force constants are by central differences: along all 117 directions in PBEsol, and along the soft and polar ones (21 in r²SCAN+rVV10 and 21 in the LDA) in the others, with PBEsol's between the rest. Optical permittivities and Born charges are by perturbation theory, which VASP doesn't have for meta-GGAs. So each permittivity that is labelled r²SCAN+rVV10 has that functional's structure and forces, but PBEsol's optical part and Born charges on that structure. For fields of 1 MV/cm, the atoms are relaxed at fixed strain under the field's forces on their zero-field Born charges, with the symmetry that the field leaves. Gaps are on a finer mesh through Γ. A hybrid's is for the r²SCAN+rVV10 structure, as PBEsol's gap there plus the hybrid's change from it on a coarse mesh. The dielectric-dependent hybrid is PBE0 with its share of exact exchange set to 1 over PBEsol's mean optical permittivity there. In r²SCAN+rVV10 the force on an atom of Zn has a numerical ripple as it crosses the real-space grid. That was measured by sliding the whole crystal rigidly, at one k-point, and taken off the force constants, though some of it remains in the structure and in the values in a field. ", "definitions": "Permittivities are relative and at fixed strain, for one domain with classical ions at 0 K, and have no part from moving walls, hopping defects or carriers. a, b and c are the conventional axes of the ideal perovskite structure, as this cell deforms them. Where it shears them, values along a, b and c are along the three perpendicular directions that lie nearest to them. A mean is a third of the trace. A numerical range is for every force constant being 0.1 eV/Å² stiffer or softer, and a permittivity is given as over a value where a direction that carries a dipole is too flat to resolve. The permittivity between two fields is the change in electric displacement over the change in field, each applied to the relaxed cell. An axis's soft mode is the lowest transverse vibration that gives at least a tenth of the ions' permittivity along it, or else the one that gives most. Where several give about a tenth, a slight change in the forces can change which that is. A negative frequency is an imaginary one. A polar distortion is one that allows a polarisation which the ions on their ideal sites wouldn't, and may be only a dopant's off-centring. Shifts are from the nearest ideal sites, less the anions' mean shift. Their polarisation has no part from the electrons, and includes that of the atoms that move around a dopant or vacancy, which isn't ferroelectricity. Space groups hold within 0.012 Å, and coordinations are Hoppe's effective ones. A cell's framework is the bonds of the cations on Zr's sites, up to 1.3 times each one's mean length. The cell counts as its phase while it keeps most of the ideal framework's bonds, gains few others, and keeps roughly its shape, so it may be tilted, distorted, or rebuilt around a dopant.", "known_errors": ["Against measurements, where the first method is judged by marks that were set beforehand. In these checks alone, a cell with any polar distortion counts as having a 1/ε of 0, since none of the measured crystals is ferroelectric.", "1/ε of zirconates, hafnates, scandates and like perovskites at room temperature, in r²SCAN+rVV10, PBEsol and the LDA: 22 values are off by a mean 10%, 13% and 11%, or with signs −2.5%, −8% and −2.3% (mark 20%). That passes.", "1/ε between undoped oxides or their axes, in r²SCAN+rVV10, PBEsol and the LDA: 20 changes are off by 23%, 24% and 26% of their mean size (mark 50%); the sign is right in 20, 20 and 20 of 20 (mark 80%). That passes. Scored again afterwards, with each polar cell's own permittivity: 20 changes are off by 24%, 26% and 26% of their mean size; the sign is right in 20, 19 and 20 of 20.", "1/ε with doping or alloying, in rutile, perovskites and MgO, where Al in rutile has only a sign, in r²SCAN+rVV10, PBEsol and the LDA: 7 changes are off by 132%, 122% and 136% of their mean size (mark 50%); the sign is right in 8, 5 and 7 of 10 (mark 80%). That misses. Scored again afterwards, with each polar cell's own permittivity: 7 changes are off by 62%, 72% and 63% of their mean size; the sign is right in 8, 6 and 7 of 10.", "The permittivity in a field has no check against measurements for such oxides.", "Undoped oxides' soft modes at room temperature, in r²SCAN+rVV10, PBEsol and the LDA: 11 values are off by a mean 17%, 27% and 15%, or with signs −14%, −27% and −9% (mark 15%). That misses.", "Undoped oxides' lattice constants at room temperature, in r²SCAN+rVV10, PBEsol and the LDA: 12 values are off by a mean 0.2%, 0.3% and 1.2%, or with signs −0.2%, −0.3% and −1.2% (mark 0.5%). That passes.", "Undoped oxides' optical permittivity, which for the first method is PBEsol's on its structure, in r²SCAN+rVV10, PBEsol and the LDA: 7 values are off by a mean 15%, 16% and 15%, or with signs 15%, 16% and 15% (mark 10%). That misses.", "Undoped oxides' gaps, mostly optical ones, in HSE06, the dielectric-dependent hybrid, r²SCAN+rVV10, PBEsol and the LDA: 18 values are off by a mean 8%, 6%, 29%, 42% and 40%, or with signs −2.6%, 3.0%, −29%, −42% and −40% (mark 10%); 11 changes are off by 38%, 20%, 38%, 48% and 43% of their mean size (mark 50%); the sign is right in 10, 11, 10, 9 and 10 of 11 (mark 80%). That passes.", "A ferroelectric cell's permittivity is that of one frozen domain. So a dopant or strain that makes it more polar can lower it here, and yet raise it at room temperature, by bringing the Curie point nearer. No such permittivity has a check against measurements.", "A finer k-mesh moved a soft mode's force constant by up to 0.1 eV/Å² in rutile, anatase and SrTiO₃, which is about 3% of a permittivity of 100, and 30% of one of 1,000. Equivalent axes can differ by as much. Four cases were repeated whole on finer meshes, which moved their gaps by under 1%.", "In the first 63 repeats in Quantum ESPRESSO, with other potentials, PBEsol's 1/ε differed by a median 3%. Soft crystals differed more: KTaO₃'s permittivity was about 330 here and 2,500 there, and BaO's 109 and 75.", "A doped cell is one arrangement, and not an average over them. So the arrangement, and the cell's shape, can decide the sign of a change, and of a trend with the share.", "The learned potential slightly favours polar forms. Of the first 135 cells that were searched again from another seed, two ended lower, by 1 and 4 meV per formula unit. "], "doubts": ["Some of these results are doubtful; see the notes after them."], "static_permittivity_along_a_b_c": {"r²SCAN+rVV10": [64.2, 73.6, 73.6], "PBEsol": [72.1, 86.2, 86.2], "LDA": [56.9, 66.8, 66.8]}, "mean_static_permittivity": {"r²SCAN+rVV10": 70.5, "PBEsol": 81.5, "LDA": 63.5}, "optical_permittivity_along_a_b_c": {"PBEsol on the r²SCAN+rVV10 structure": [5.09, 5.08, 5.08], "PBEsol": [5.12, 5.08, 5.08], "LDA": [5.11, 5.07, 5.07]}, "along c (the most polarisable axis in PBEsol)": {"static_permittivity's_numerical_range": {"r²SCAN+rVV10": [69.4, 78.5], "PBEsol": [79.9, 93.9], "LDA": [62.9, 71.5]}, "permittivity_between_fields_of_±1_MV_per_cm": {"r²SCAN+rVV10": 67.9, "PBEsol": 77.7, "LDA": 63.3}, "polarisation_gained_in_each_field_uC_per_cm2": {"r²SCAN+rVV10": [5.92, 5.92], "PBEsol": [6.79, 6.79], "LDA": [5.52, 5.52]}, "energy_stored_in_each_field_J_per_cm3": {"r²SCAN+rVV10": [2.8, 2.8], "PBEsol": [3.21, 3.21], "LDA": [2.69, 2.69]}}, "soft_mode_along_a_b_c_per_cm": {"r²SCAN+rVV10": [109, 78, 78], "PBEsol": [104, 71, 71], "LDA": [114, 74, 74]}, "its_share_of_the_ions'_permittivity": {"r²SCAN+rVV10": [0.42, 0.23, 0.23], "PBEsol": [0.5, 0.28, 0.28], "LDA": [0.36, 0.21, 0.21]}, "the_cell's_lowest_and_highest_optical_vibration_per_cm": {"PBEsol": [35, 802]}, "gap_eV": {"r²SCAN+rVV10": 2.54, "PBEsol": 2.1, "LDA": 2.01, "HSE06": 3.69, "dielectric-dependent hybrid": 3.95}, "dielectric-dependent_hybrid's_share_of_exact_exchange": 0.197, "space_group": {"r²SCAN+rVV10": "P4/m", "PBEsol": "P4/m", "LDA": "P4/m"}, "a_b_c_A": {"r²SCAN+rVV10": [4.138, 4.167, 4.167], "PBEsol": [4.133, 4.147, 4.147], "LDA": [4.105, 4.11, 4.11]}, "angles_deg": {"r²SCAN+rVV10": [90.0, 90.0, 90.0], "PBEsol": [90.0, 90.0, 90.0], "LDA": [90.0, 90.0, 90.0]}, "volume_per_formula_unit_A3": {"r²SCAN+rVV10": 71.84, "PBEsol": 71.06, "LDA": 69.34}, "mean_polar_shift_of_Zr_along_a_b_c_A": {"r²SCAN+rVV10": [0.0, 0.0, 0.0], "PBEsol": [0.0, 0.0, 0.0], "LDA": [0.0, 0.0, 0.0]}, "mean_angle_at_the_anions_that_join_octahedra_deg": {"r²SCAN+rVV10": 179.6, "PBEsol": 175.2, "LDA": 174.3}, "what_explains_them_in_r²SCAN+rVV10": {"by_element": {"Ba": {"mean_bond_A": 2.935, "shortest_bond_A": 2.859, "coordination": 11.9, "largest_shift_A": 0.1, "mean_PBEsol_born_charge_along_a_b_c_e": [2.75, 2.78, 2.78]}, "Zn": {"mean_bond_A": 2.145, "shortest_bond_A": 2.057, "coordination": 5.8, "largest_shift_A": 0.0, "mean_PBEsol_born_charge_along_a_b_c_e": [2.79, 2.99, 2.99]}, "Nb": {"mean_bond_A": 1.996, "shortest_bond_A": 1.954, "coordination": 5.9, "largest_shift_A": 0.0, "mean_PBEsol_born_charge_along_a_b_c_e": [7.34, 6.88, 6.88]}, "Zr": {"mean_bond_A": 2.092, "shortest_bond_A": 2.047, "coordination": 6.0, "largest_shift_A": 0.0, "mean_PBEsol_born_charge_along_a_b_c_e": [6.25, 6.25, 6.25]}, "O": {"largest_shift_A": 0.13, "mean_PBEsol_born_charge_along_a_b_c_e": [-2.95, -2.93, -2.93]}}, "framework's_bonds": {"ideal": 48, "lost": 0, "new": 0}, "valence_edge": {"over_the_mean_potential_at_the_oxygen_cores_eV": 122.48, "elements'_shares": {"O": 0.76, "Zn": 0.21}}, "conduction_edge": {"over_the_mean_potential_at_the_oxygen_cores_eV": 125.02, "elements'_shares": {"Nb": 0.52, "Zr": 0.36, "O": 0.09}}}, "changes": {"from": "perovskite BaZrO₃, stress-free", "1000 over the mean static permittivity": {"r²SCAN+rVV10": -6.4, "PBEsol": -5.7, "LDA": -4.8, "methods_agree_on_the_sign": "yes"}, "the permittivity between fields of ±1 MV/cm along the most polarisable axis": {"r²SCAN+rVV10": 19.5, "PBEsol": 21.5, "LDA": 13.5, "methods_agree_on_the_sign": "yes"}, "the gap, in eV": {"r²SCAN+rVV10": -1.2, "PBEsol": -1.15, "LDA": -1.27, "HSE06": -1.06, "dielectric-dependent hybrid": -1.12, "methods_agree_on_the_sign": "yes"}}, "r²SCAN+rVV10_structure": {"cell_A": [[8.275, 0.0, 0.0], [0.0, 8.334, 0.0], [0.0, 0.0, 8.334]], "fractional_positions": {"Ba": "0.0052 0.0074 0.0075; 0.0052 0.0075 0.4926; 0.0052 0.4925 0.0074; 0.0052 0.4926 0.4925; 0.4948 0.0074 0.0075; 0.4948 0.0075 0.4926; 0.4948 0.4925 0.0074; 0.4948 0.4926 0.4925", "Zn": "0.2500 0.2500 0.2500", "Nb": "0.2500 0.2500 0.7500; 0.2500 0.7500 0.2500", "Zr": "0.2500 0.7500 0.7500; 0.7500 0.2500 0.2500; 0.7500 0.2500 0.7500; 0.7500 0.7500 0.2500; 0.7500 0.7500 0.7500", "O": "0.2500 0.2505 0.9844; 0.0015 0.2500 0.2500; 0.2500 0.9844 0.2495; 0.2500 0.2495 0.5156; 0.0070 0.2500 0.7500; 0.2500 0.0058 0.7505; 0.2500 0.7495 0.0058; 0.0070 0.7500 0.2500; 0.2500 0.5156 0.2505; 0.2500 0.7505 0.4942; 0.0027 0.7500 0.7500; 0.2500 0.4942 0.7495; 0.7500 0.2477 0.9987; 0.4985 0.2500 0.2500; 0.7500 0.9987 0.2523; 0.7500 0.2523 0.5013; 0.4930 0.2500 0.7500; 0.7500 0.0013 0.7475; 0.7500 0.7525 0.0013; 0.4930 0.7500 0.2500; 0.7500 0.5013 0.2477; 0.7500 0.7475 0.4987; 0.4973 0.7500 0.7500; 0.7500 0.4987 0.7525"}}, "notes_on_the_results": {"doubts": ["In r²SCAN+rVV10 a vibration is so flat that the space group, and the directions of any tilts or polarisation, aren't settled."]}, "run_times": ["a search with the learned potential PET-MAD (40 atoms): 147 s on 16 vCPUs (AMD EPYC).", "a search with the learned potential PET-MAD (40 atoms): 211 s on 32 vCPUs (Intel Xeon).", "PBEsol relaxation in VASP, 2 runs (40 atoms): 377 to 1,289 s each on 32 vCPUs (AMD EPYC, Intel Xeon).", "PBEsol forces on displaced atoms in VASP, 3 runs (40 atoms): 1,599 to 2,063 s each on 32 vCPUs (AMD EPYC, Intel Xeon).", "r²SCAN+rVV10 relaxation in VASP, 4 runs (40 atoms): 1,150 to 2,437 s each on 32 vCPUs (AMD EPYC, Intel Xeon).", "PBEsol permittivity and Born charges by perturbation theory in VASP, 2 runs (40 atoms): 3,046 to 3,736 s each on 32 vCPUs (AMD EPYC, Intel Xeon).", "r²SCAN+rVV10 forces on displaced atoms in VASP, 3 runs (40 atoms): 1,524 to 1,951 s each on 32 vCPUs (AMD EPYC, Intel Xeon).", "r²SCAN+rVV10 forces on a crystal that slides across the grid in VASP (40 atoms): 993 s on 16 vCPUs (Intel Xeon).", "r²SCAN+rVV10 relaxation under constant forces in VASP (40 atoms): 1,806 s on 32 vCPUs (Intel Xeon).", "r²SCAN+rVV10 levels on a fine mesh in VASP (40 atoms): 1,570 s on 32 vCPUs (Intel Xeon).", "PBEsol relaxation under constant forces in VASP (40 atoms): 755 s on 32 vCPUs (AMD EPYC).", "PBEsol levels on a fine mesh in VASP, 2 runs (40 atoms): 561 to 733 s each on 32 vCPUs (AMD EPYC, Intel Xeon).", "LDA relaxation in VASP (40 atoms): 549 s on 32 vCPUs (AMD EPYC).", "LDA forces on displaced atoms in VASP (40 atoms): 1,645 s on 32 vCPUs (AMD EPYC).", "LDA permittivity and Born charges by perturbation theory in VASP (40 atoms): 2,169 s on 32 vCPUs (AMD EPYC).", "LDA relaxation under constant forces in VASP (40 atoms): 482 s on 32 vCPUs (Intel Xeon).", "LDA levels on a fine mesh in VASP (40 atoms): 973 s on 32 vCPUs (AMD EPYC).", "HSE06 single point in VASP (40 atoms): 805 s on 32 vCPUs (Intel Xeon).", "dielectric-dependent hybrid single point in VASP (40 atoms): 1,322 s on 32 vCPUs (AMD EPYC)."]}